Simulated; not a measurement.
{"formula": "CsBiCdCl6", "space_group": "P312", "property": "relaxed structure and formation energy", "method": {"name": "r²SCAN+rVV10", "program": "dft"}, "notes": ["A learned potential took the relaxation's first steps, and DFT finished it. No distortion of lower symmetry was looked for, except any that an order of spins or orbitals brings, so the crystal may be unstable against one.", "The values with spin–orbit coupling rest on a further run, with no atom moved. All the others leave it out. In our tests on four compounds of Pb, formation energies lay 0.12 eV per atom below measured enthalpies on average without the coupling, and 0.03 below with it.", "The hull is built from a list of measured and predicted phases of these elements, in the same method. Most of those were relaxed by a learned potential and then loosely by DFT, which in a few left the potential's cell as it was.", "Without spin–orbit coupling, which lowers free atoms of Tl, Pb, Bi and Po, the cohesive energy is too high.", "The formation energy is relative to bcc Cs, rhombohedral Bi, hcp Cd and Cl₂ molecules.", "Our list of phases has no other structure of this formula, so none was compared.", "Without spin–orbit coupling, the gap in r²SCAN+rVV10 of a compound of Pb, Bi or Po can be far wider than the real one, as it is in PbTe and Bi₂Te₃.", "With spin–orbit coupling a gap in r²SCAN+rVV10 is usually too narrow, so it needn't be nearer the real one than the gap without."], "values": {"formation_energy_eV_per_atom": -1.558, "energy_above_hull_meV_per_atom": 36, "cohesive_energy_eV_per_atom": 2.95, "band_gap_eV": 4.51, "gap_is_direct": false, "least_direct_gap_eV": 4.54, "density_g_per_cm3": 3.5, "volume_Å3_per_atom": 35.12, "magnetic_order": "none", "formation_energy_with_spin_orbit_eV_per_atom": -1.507, "band_gap_with_spin_orbit_eV": 3.33, "least_direct_gap_with_spin_orbit_eV": 3.34, "dimensions_of_bonding": 3, "is_polar": false, "nearest_neighbours_Å": {"Cd–Cl": 2.64, "Bi–Cl": 2.72, "Cs–Cl": 3.43}, "neighbours": {"Cs": "6 Cl at 3.43 Å [CsCl₆ octahedron, angles 82 to 99°]", "Bi": "6 Cl at 2.72 Å [BiCl₆ octahedron, angles 81 to 98°]", "Cd": "6 Cl at 2.64 Å [CdCl₆ octahedron, angles 85 to 98°]", "Cl": "1 Cd at 2.64 Å, 1 Bi at 2.72 Å (Cd–Cl–Bi 97°) and 1 Cs at 3.43 Å"}, "lowest_mixture_of_other_formulas": [{"formula": "Cs3Bi2Cl9", "space_group": "Pnma", "share_of_atoms": 0.389, "formation_energy_eV_per_atom": -1.798, "structure_is_from": "the Materials Project"}, {"formula": "CdCl2", "space_group": "R-3m", "share_of_atoms": 0.333, "formation_energy_eV_per_atom": -1.429, "structure_is_from": "the Materials Project"}, {"formula": "CsBi2Cl7", "space_group": "Pnma", "share_of_atoms": 0.278, "formation_energy_eV_per_atom": -1.507, "structure_is_by_analogy": true}], "energy_above_that_mixture_meV_per_atom": 36}, "structure": {"cell": {"a": 6.95, "c": 7.555}, "sites": [["Cs", "1a", 0, 0, 0], ["Bi", "1d", "1/3", "2/3", 0.5], ["Cd", "1f", "2/3", "1/3", 0.5], ["Cl", "6l", 0.3797, 0.0094, 0.7046]], "relaxed_in": "r²SCAN+rVV10", "before_relaxation": {"source": "a calculated one from the Alexandria database", "space_group": "P312", "cell": {"a": 7.097, "c": 7.717}, "sites": [["Cs", "1a", 0, 0, 0], ["Bi", "1d", "1/3", "2/3", 0.5], ["Cd", "1f", "2/3", "1/3", 0.5], ["Cl", "6l", 0.3826, 0.0072, 0.7014]]}}, "notes_on_the_results": {"notes": ["Through its 6 Cl, Bi shares edges with 3 Cd. Through its 6 Cl, Cd shares edges with 3 Bi. That count leaves out Cs.", "The relaxed crystal is itself among the listed phases, one from Alexandria.", "No moments survive from a start with parallel spins.", "The band gap is indirect, from a point near k = (0.67, −0.33, 0.44) to A. The least direct gap lies at a point near k = (0.33, 0.33, 0.25). Here k is in the reciprocal axes of the conventional cell."], "on_the_method": {"known_error": "On compounds with a large volume per atom in our tests, it missed measured formation enthalpies by 0.06 eV per atom and volumes by 1.7% on average. Its competing phases and elements may have used any of our builds. Put on one zero, their energies agreed within 0.13 meV per atom in nine of ten, but about one magnetic run in fifty ended in another state."}}, "run_times": {"relaxation_and_ground_state": ["The learned potential PET-MAD, first guess at the structure, which DFT may not use (9 atoms): 13 s on 4 vCPUs (Intel Xeon).", "r²SCAN+rVV10 single point, 2 runs (9 atoms): 9 s (3×3×3 k-mesh) and 20 s (48 k-points, spin-polarised) on 4 vCPUs (Intel Xeon).", "r²SCAN+rVV10 relaxation (9 atoms, 48 k-points, 8 steps): 37 s on 4 vCPUs (Intel Xeon).", "r²SCAN+rVV10 relaxation (9 atoms, 150 k-points, 2 steps): 7 s on 16 vCPUs (Intel Xeon).", "r²SCAN+rVV10 single point with band energies, 3 runs (9 atoms, 48 k-points): from 20 s (bands at 18 k-points) to 25 s (bands at 34 k-points) on 4 vCPUs (Intel Xeon), summing to 65 s.", "r²SCAN+rVV10+SOC single point with band energies, 2 runs (9 atoms, 3×3×3 k-mesh): 9 s (bands at 11 k-points) and 13 s (with a search for the band edges over many further k-points) on 16 vCPUs (Intel Xeon).", "Together these used 17 vCPU-minutes."]}}